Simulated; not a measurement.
{"material": "La(001) on Hf-ended SrHfO₃(010) (orthorhombic perovskite structure)", "family": "metal films on oxides and halides", "design": {"metal": "La(001)", "substrate": "SrHfO3(010):Hf"}, "interface": "La(001) on Hf-ended SrHfO₃(010) (orthorhombic perovskite structure)", "metal_structure": "fcc", "model": "A clean film on a clean face, at 0 K. It is strained to a common cell with at least six of its atoms to a layer, and never to a smaller one or a multiple of that, even where the two lattices match, so it usually meets the face at many different sites. The work of adhesion is the work to part them, or twice the metal's surface energy if that is less. The contact angle follows from it by the Young–Dupré equation.", "method": "r²SCAN+rVV10 with PAW at 450 eV, in the DFT code. The learned potential PET-MAD searched for the face's reconstruction and the film's placing, and DFT relaxed the lowest that it found, with the ceramic's lower half held and the film's outer layers rigid. There is no dipole correction. Each material's crystal and surface energy, and an insulator's band edges, were calculated once beforehand, and aren't among this design's timed runs.", "check_against_measurements": {"summary": "The work of adhesion was compared with published wetting, mostly read at second hand (Harding 1970, Ogino 1973, Li 1992, Gladkikh 2015, and others). Nearly all is of liquid drops, whose works were divided by 0.78, the median ratio of the liquids' measured tensions to the calculated surface energies. On 46 pairs, changes were 0.73 J/m² off, against 0.84 for predicting none, but changes of substrate alone were no better than predicting none, and Fe, Co and Ni on silica came out about 1 J/m² too low. So the least change is supported only for a change of metal. A single contact angle, fitted to all pairs, does better, at 0.60. Pairs that reacted in the laboratory were left out, though some are allowed here, such as Ti on MgO. The angle was not scored, and the height and the barrier are unchecked. Three pairs that were found later, on Y₂O₃ and BaTiO₃, were missed by 0.4 to 0.6 J/m², and leave those figures nearly as they are. Only 16 of the listed crystals were compared, so the rest are unchecked, as are films of Sb, Bi and compounds.", "properties": {"work of adhesion": {"bar": "missed, with an error in a change of 0.73 J/m² where at most 0.45 was allowed, and 73% of signs right where 80% were needed", "least_change_taken_as_resolved": "0.8 J/m²"}}, "failed": {"a work of adhesion's change between two substrates": "an error in a change of 0.68 J/m², against a bar of 0.45 and 0.60 for predicting no change"}}, "known_limit": "The work to part is the strained film's, while the metal's surface energy is the unstrained one. The contact angle, the cap on the work of adhesion and any interface energy therefore mix the two, and may be biased where the strain changes the film's area by over 5%, as it does in this cell. The size of that bias wasn't calculated.", "warnings": ["This face's ending names its highest atoms, or an ionic crystal's highest cation, which needn't make up its whole outer plane.", "A barrier below about 1 eV may be no barrier at all, since r²SCAN's Fermi level stops near its own conduction edge, which lies up to 0.8 eV below HSE06's."], "caution": "Some of these results are doubtful; see the notes after them.", "work_of_adhesion_J_per_m2": 1.68, "work_to_part_J_per_m2": 1.84, "work_to_part_before_sides_relax_J_per_m2": 2.37, "work_to_part_by_PET_MAD_J_per_m2": 1.03, "given_back_as_sides_relax_J_per_m2": {"film": 0.22, "ceramic": 0.31}, "contact_angle_degrees": 0, "metal_surface_energy_J_per_m2": 0.84, "ceramic_surface_energy_mean_of_both_faces_J_per_m2": 1.52, "first_layer_above_highest_ceramic_atom_angstrom": 2.03, "first_layer_to_nearest_ceramic_atom": {"La–Sr": {"least_angstrom": 4.07, "mean_angstrom": 4.42, "film_atoms": 9, "film_atoms_near_the_least": 8, "near_means_within_angstrom": 0.35}, "La–O": {"least_angstrom": 2.51, "mean_angstrom": 2.75, "film_atoms": 9, "film_atoms_near_the_least": 8, "near_means_within_angstrom": 0.35}, "La–Hf": {"least_angstrom": 3.38, "mean_angstrom": 3.51, "film_atoms": 9, "film_atoms_near_the_least": 8, "near_means_within_angstrom": 0.35}}, "in_the_top_angstrom_of_a_cell_of_the_bare_face": "4 O and 2 Hf", "area_angstrom2": 133.1, "film_principal_strains": [0.042, 0.0371], "angle_as_laid_between_film_shortest_in_plane_bond_and_face_shortest_repeat_degrees": 0.0, "k_mesh": [2, 2, 1], "electron_barrier_with_HSE06_edges_eV": 0.81, "ceramic_HSE06_gap_on_its_mesh_eV": 5.88, "barrier_range_over_the_middle_atoms_eV": 0.43, "barrier_definition": "The bulk's HSE06 conduction edge, lined up on the electrostatic potential at the slab's middle atoms, less the slab's r²SCAN+rVV10 Fermi level. The range is the span of those atoms' line-ups. That span is between single sites of a thin, relaxed slab, and isn't the mean's error. In 173 test designs the innermost atoms alone moved the mean by at most about 0.25 eV.", "bulk_HSE06_and_r2SCAN_edges_seconds_on_16_CPUs": 79, "crystals": ["SrHfO₃ is indexed in Pnma, with a = 5.781 Å, b = 8.139 Å, c = 5.754 Å, as DFT relaxed it. It started from the Materials Project's entry mp-3378, which PET-MAD relaxed first."], "structure_relaxed_by_PET_MAD": {"cell_angstrom": [[11.507, 0.0, 0.0], [0.0, 11.562, 0.0], [0.0, 0.0, 27.22]], "elements": ["Sr", "Sr", "Sr", "Sr", "Sr", "Sr", "Sr", "Sr", "O", "O", "O", "O", "O", "O", "O", "O", "O", "O", "O", "O", "O", "O", "O", "O", "Hf", "Hf", "Hf", "Hf", "Hf", "Hf", "Hf", "Hf", "O", "O", "O", "O", "O", "O", "O", "O", "Sr", "Sr", "Sr", "Sr", "Sr", "Sr", "Sr", "Sr", "O", "O", "O", "O", "O", "O", "O", "O", "O", "O", "O", "O", "O", "O", "O", "O", "Hf", "Hf", "Hf", "Hf", "Hf", "Hf", "Hf", "Hf", "O", "O", "O", "O", "O", "O", "O", "O", "La", "La", "La", "La", "La", "La", "La", "La", "La", "La", "La", "La", "La", "La", "La", "La", "La", "La", "La", "La", "La", "La", "La", "La", "La", "La", "La", "La", "La", "La", "La", "La", "La", "La", "La", "La"], "positions_angstrom": [[11.408, 5.559, 5.641], [11.408, 11.34, 5.641], [5.654, 5.559, 5.641], [5.654, 11.34, 5.641], [2.976, 2.668, 5.642], [2.976, 8.449, 5.642], [8.73, 2.668, 5.642], [8.73, 8.449, 5.642], [5.371, 3.041, 5.5], [5.371, 8.822, 5.5], [11.125, 3.041, 5.5], [11.125, 8.822, 5.5], [3.26, 0.15, 5.5], [3.26, 5.931, 5.5], [9.013, 0.15, 5.5], [9.013, 5.931, 5.5], [1.665, 4.096, 7.228], [1.665, 9.878, 7.228], [7.419, 4.096, 7.228], [7.419, 9.878, 7.228], [1.212, 1.206, 7.228], [1.212, 6.987, 7.228], [6.966, 1.206, 7.228], [6.966, 6.987, 7.228], [2.87, 11.537, 7.483], [2.87, 5.756, 7.483], [8.624, 11.537, 7.483], [8.624, 5.756, 7.483], [0.007, 2.865, 7.483], [0.007, 8.646, 7.483], [5.761, 2.865, 7.483], [5.761, 8.646, 7.483], [4.503, 4.524, 7.822], [4.503, 10.305, 7.822], [10.257, 4.524, 7.822], [10.257, 10.305, 7.822], [4.128, 1.633, 7.822], [4.128, 7.414, 7.822], [9.881, 1.633, 7.822], [9.881, 7.414, 7.822], [2.95, 3.012, 9.683], [2.934, 8.84, 9.531], [8.629, 2.98, 9.65], [8.65, 8.824, 9.545], [5.675, 0.192, 9.63], [5.707, 5.861, 9.581], [11.515, 0.17, 9.615], [11.503, 5.882, 9.579], [2.473, 5.667, 9.606], [2.55, 11.47, 9.639], [8.222, 5.676, 9.582], [8.25, 11.532, 9.578], [0.384, 2.835, 9.601], [0.412, 8.622, 9.575], [6.052, 2.869, 9.635], [6.202, 8.525, 9.578], [4.222, 1.509, 11.557], [4.209, 7.345, 11.076], [9.94, 1.585, 11.49], [9.868, 7.436, 11.322], [4.379, 4.488, 11.462], [4.473, 10.182, 11.234], [10.252, 4.504, 11.361], [10.244, 10.321, 11.433], [0.091, 2.914, 11.607], [-0.004, 8.707, 11.536], [5.723, 2.953, 11.69], [5.751, 8.618, 11.529], [2.918, -0.096, 11.666], [2.883, 5.918, 11.581], [8.55, -0.023, 11.56], [8.646, 5.793, 11.548], [1.246, 1.202, 11.743], [1.188, 7.054, 11.914], [7.102, 1.367, 11.848], [7.055, 7.034, 11.994], [1.54, 4.293, 11.956], [1.541, 9.957, 12.03], [7.415, 4.155, 11.956], [7.47, 9.804, 11.737], [11.497, 17.125, 13.621], [11.496, 11.693, 13.552], [13.074, 20.154, 14.376], [6.812, 17.007, 14.191], [8.532, 14.026, 13.647], [8.63, 20.195, 13.557], [15.376, 16.042, 14.444], [16.0, 12.99, 14.494], [16.098, 20.301, 14.955], [13.624, 18.258, 16.695], [13.384, 14.265, 16.558], [14.101, 10.894, 16.445], [9.879, 18.605, 16.154], [10.119, 14.745, 16.212], [10.294, 11.004, 16.398], [6.325, 18.452, 16.771], [6.344, 14.439, 16.703], [6.716, 10.801, 16.466], [12.023, 16.567, 19.105], [12.023, 12.713, 19.105], [12.023, 20.421, 19.105], [8.187, 16.567, 19.105], [8.187, 12.713, 19.105], [8.187, 20.421, 19.105], [15.859, 16.567, 19.105], [15.859, 12.713, 19.105], [15.859, 20.421, 19.105], [13.941, 18.494, 21.72], [13.941, 14.64, 21.72], [13.941, 10.786, 21.72], [10.105, 18.494, 21.72], [10.105, 14.64, 21.72], [10.105, 10.786, 21.72], [6.27, 18.494, 21.72], [6.27, 14.64, 21.72], [6.27, 10.786, 21.72]]}, "structure_relaxed_by_DFT": {"cell_angstrom": [[11.507, 0.0, 0.0], [0.0, 11.562, 0.0], [0.0, 0.0, 27.22]], "elements": ["Sr", "Sr", "Sr", "Sr", "Sr", "Sr", "Sr", "Sr", "O", "O", "O", "O", "O", "O", "O", "O", "O", "O", "O", "O", "O", "O", "O", "O", "Hf", "Hf", "Hf", "Hf", "Hf", "Hf", "Hf", "Hf", "O", "O", "O", "O", "O", "O", "O", "O", "Sr", "Sr", "Sr", "Sr", "Sr", "Sr", "Sr", "Sr", "O", "O", "O", "O", "O", "O", "O", "O", "O", "O", "O", "O", "O", "O", "O", "O", "Hf", "Hf", "Hf", "Hf", "Hf", "Hf", "Hf", "Hf", "O", "O", "O", "O", "O", "O", "O", "O", "La", "La", "La", "La", "La", "La", "La", "La", "La", "La", "La", "La", "La", "La", "La", "La", "La", "La", "La", "La", "La", "La", "La", "La", "La", "La", "La", "La", "La", "La", "La", "La", "La", "La", "La", "La"], "positions_angstrom": [[11.408, 5.559, 5.641], [11.408, 11.34, 5.641], [5.654, 5.559, 5.641], [5.654, 11.34, 5.641], [2.976, 2.668, 5.642], [2.976, 8.449, 5.642], [8.73, 2.668, 5.642], [8.73, 8.449, 5.642], [5.371, 3.041, 5.5], [5.371, 8.822, 5.5], [11.125, 3.041, 5.5], [11.125, 8.822, 5.5], [3.26, 0.15, 5.5], [3.26, 5.931, 5.5], [9.013, 0.15, 5.5], [9.013, 5.931, 5.5], [1.665, 4.096, 7.228], [1.665, 9.878, 7.228], [7.419, 4.096, 7.228], [7.419, 9.878, 7.228], [1.212, 1.206, 7.228], [1.212, 6.987, 7.228], [6.966, 1.206, 7.228], [6.966, 6.987, 7.228], [2.87, 11.537, 7.483], [2.87, 5.756, 7.483], [8.624, 11.537, 7.483], [8.624, 5.756, 7.483], [0.007, 2.865, 7.483], [0.007, 8.646, 7.483], [5.761, 2.865, 7.483], [5.761, 8.646, 7.483], [4.503, 4.524, 7.822], [4.503, 10.305, 7.822], [10.257, 4.524, 7.822], [10.257, 10.305, 7.822], [4.128, 1.633, 7.822], [4.128, 7.414, 7.822], [9.881, 1.633, 7.822], [9.881, 7.414, 7.822], [2.896, 3.032, 9.555], [2.876, 8.815, 9.556], [8.643, 3.037, 9.557], [8.661, 8.866, 9.553], [5.776, 0.158, 9.556], [5.745, 5.917, 9.562], [11.468, 0.144, 9.55], [11.469, 5.946, 9.56], [2.494, 5.698, 9.587], [2.475, 11.494, 9.577], [8.258, 5.679, 9.594], [8.279, 11.492, 9.589], [0.38, 2.823, 9.589], [0.372, 8.591, 9.594], [6.109, 2.834, 9.581], [6.135, 8.547, 9.58], [4.062, 1.693, 11.412], [4.073, 7.46, 11.426], [9.814, 1.719, 11.386], [9.797, 7.498, 11.347], [4.538, 4.586, 11.432], [4.543, 10.354, 11.323], [10.306, 4.586, 11.422], [10.327, 10.379, 11.369], [-0.011, 2.879, 11.591], [-0.021, 8.66, 11.63], [5.767, 2.89, 11.589], [5.746, 8.703, 11.568], [2.875, -0.023, 11.568], [2.843, 5.793, 11.585], [8.65, 0.011, 11.645], [8.643, 5.811, 11.599], [1.216, 1.22, 11.845], [1.166, 6.968, 11.848], [6.946, 1.223, 11.788], [6.951, 7.008, 11.876], [1.673, 4.096, 11.868], [1.681, 9.87, 11.836], [7.395, 4.143, 11.84], [7.41, 9.897, 11.787], [11.68, 17.045, 13.744], [11.643, 11.4, 13.654], [14.355, 20.118, 13.717], [5.705, 17.234, 13.625], [8.57, 14.492, 13.699], [8.418, 20.058, 13.667], [14.349, 14.263, 13.642], [17.339, 11.535, 13.705], [17.432, 20.828, 16.147], [14.093, 17.645, 16.262], [14.138, 14.11, 16.775], [14.206, 10.808, 16.208], [9.362, 17.488, 16.134], [10.848, 14.078, 16.149], [11.234, 8.803, 15.804], [6.07, 17.541, 16.751], [6.091, 14.066, 16.282], [8.654, 11.463, 15.669], [12.028, 15.823, 18.887], [12.028, 11.969, 18.887], [12.028, 19.677, 18.887], [8.193, 15.823, 18.887], [8.193, 11.969, 18.887], [8.193, 19.677, 18.887], [15.864, 15.823, 18.887], [15.864, 11.969, 18.887], [15.864, 19.677, 18.887], [13.946, 17.75, 21.502], [13.946, 13.896, 21.502], [13.946, 10.042, 21.502], [10.111, 17.75, 21.502], [10.111, 13.896, 21.502], [10.111, 10.042, 21.502], [6.275, 17.75, 21.502], [6.275, 13.896, 21.502], [6.275, 10.042, 21.502]]}, "work_of_adhesion_is_capped": "The calculated work to part is larger than the metal's own work of cohesion, so the work of adhesion is the latter. The work to part is the interface's, and a margin of under about 0.1 J/m² doesn't settle which would break first.", "notes_on_the_results": {"warnings": ["The first layer's atoms have moved sideways against one another by 2.0 Å in rms, so that layer has turned or rearranged under the rest of the film, and the results are for that structure. In PET-MAD this placing takes 1.03 J/m² to part, against a median of 1.50 for all 16.", "Relaxed from where they part, the two sides would give 1.98 J/m². The work to part is less, since a side lies lower when it's relaxed as it was first made."]}, "run_times": ["search of a film's placings with PET-MAD (116 atoms): 221 s on 16 vCPUs (AMD EPYC).", "r²SCAN+rVV10 relaxation of a slab, 6 runs (36 to 116 atoms): 74 to 2,788 s each on 16 vCPUs (AMD EPYC, Intel Xeon).", "r²SCAN+rVV10 levels of a slab (116 atoms): 75 s on 16 vCPUs (AMD EPYC)."]}